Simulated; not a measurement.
{"formula": "Y3PtGa3Sn2", "space_group": "P-62m", "property": "electric field gradients and quadrupole couplings", "method": {"name": "r²SCAN", "program": "dft", "known_error": "These runs use's own PAW data, which differ from the ground state's."}, "notes": ["The gradients are for atoms at rest. Vzz is the tensor's principal value of largest size. A coupling is the size of eQVzz/h, for the isotope's tabulated quadrupole moment Q (Stone, IAEA, INDC(NDS)-0833, 2021).", "Spin–orbit coupling is left out, which can move the gradients at and beside Pt and Sn. In our tests it moved some heavy elements' by next to nothing, and Bi's in Bi₂Se₃ by over half.", "We haven't compared a gradient at Pt with measurement, so the known error doesn't cover it."], "caution": "Some of these results are doubtful; see the notes after them.", "structure": {"cell": {"a": 7.3, "c": 4.323}, "sites": [["Y", "3f", 0.3914, 0, 0], ["Pt", "1a", 0, 0, 0], ["Ga", "3g", 0.7766, 0, 0.5], ["Sn", "2d", "1/3", "2/3", 0.5]], "relaxed_in": "r²SCAN", "starting_structure": "a calculated one from the Alexandria database"}, "values": {"sites": {"Y": {"Vzz_1e21_V_per_m2": 1.15, "asymmetry": 0.8}, "Pt": {"Vzz_1e21_V_per_m2": -3.56, "asymmetry": 0.0, "Vzz_axis": "along c"}, "Ga": {"Vzz_1e21_V_per_m2": -6.51, "asymmetry": 0.24, "isotope": "69Ga", "quadrupole_coupling_size_MHz": 26.9, "highest_NQR_line_MHz": 13.6}, "Sn": {"Vzz_1e21_V_per_m2": -20.0, "asymmetry": 0.0}}}, "ground_state": {"method": "r²SCAN", "program": "dft", "energy_above_hull_meV_per_atom": 87, "magnetic_order": "none"}, "notes_on_the_results": {"notes": ["By Löwdin's projections in the DFT code, Pt's d orbitals hold 8.93 electrons, and dxy + dx²−y² − (dxz + dyz)/2 − dz² is +0.08, with z along the axis of Vzz. These counts move charge from anions to cations, so they compare only between sites with like neighbours, and to about 0.03 electron. A positive imbalance makes Vzz more positive, but uneven p orbitals, which aren't counted, often outweigh it.", "The gradient at Pt is what is left of large parts that cancel.", "At Y, Ga and Sn, a coarser mesh of k-points may change the gradient by up to a quarter, or by 0.04 × 10²¹ V/m² where it is small."]}, "run_times": {"this_property": ["r²SCAN single point with electric field gradients (9 atoms, 2,299 k-points): 2.0 min on 4 vCPUs (Intel Xeon).", "r²SCAN single point with electric field gradients on a coarser k-mesh as a check (9 atoms, 1,215 k-points): 80 s on 4 vCPUs (Intel Xeon).", "r²SCAN single point (9 atoms, 588 k-points): 27 s on 4 vCPUs (AMD EPYC).", "Together these used 15 vCPU-minutes."]}}